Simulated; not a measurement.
{"material": "amorphous Hf₇₆Al₁₄Si₅Zr₅ oxynitride with 33% N", "nominal_atomic_percent": {"Al": 5.27, "Hf": 28.61, "N": 20.58, "O": 41.78, "Si": 1.88, "Zr": 1.88}, "how_its_cells_were_made": "The learned potential PET-MAD-S 1.6 cooled 6 melts of about 100 atoms (starting temperature 4300 to 4500 K) at 95 to 290 K/ps, with its pressure corrected to DFT's, to 45% of their starting temperature, and then to 300 K in a few ps. VASP, in r²SCAN+rVV10 without spin, then relaxed each glass's atoms and volume at 0 K. Springs kept the hot anions from pairing. So fast a quench leaves more disorder than a real glass has, and the composition may really crystallise or unmix.", "cells": 6, "density": {"method": "The volume that VASP's r²SCAN+rVV10 gave after the learned potential's quench.", "known_error": "It was 4% from the measured density (root mean square) in 45 oxide glasses and dense films.", "g_per_cm3": 8.73}, "thermal_conductivity": {"method": "Calculated by the harmonic theory of Allen and Feldman, in r²SCAN+rVV10 without spin, by our plane-wave PAW DFT code. That relaxed each cell's atoms again at its volume, to 0.003 eV/Å, and found its force constants by perturbation theory, at 500 eV and Γ. They were interpolated to 4×4×4 wavevectors, with the long-ranged forces of the Born charges. A mode's diffusivity sums its couplings to the others by the heat flux, and we gave that sum's delta function a Gaussian's standard deviation of 1.2 to 1.3 meV, which is four spacings of the lower half of the modes. The modes have Bose–Einstein statistics, and the structure is frozen at every temperature. Anharmonicity, the long free paths of sound waves, any electrons' heat and a film's interfaces are left out.", "known_error": "It usually reads low, and it failed its check on films. For about 55 bulk oxide glasses at room temperature, it gave a median 0.8 of the measured value, and 0.65 to 1.1 for eight in ten. About a quarter of those were measured as diffusivities, which we multiplied by our own heat capacities. For 19 oxide and nitride films the median was 0.8 too, but that range was 0.5 to 1.6, and it predicted the changes between one laboratory's films no better than assuming none. In–Zn and In–Ga–Zn oxides read 0.45 to 0.75, and no oxide of Hf or Zr could be checked. Other temperatures are nearly unchecked, and the cold values can be much lower still, as Si₃N₄'s was at 100 K.", "numerical_tests": "In tests on three to fourteen oxide cells each, other k-points, a higher cutoff or HSE06 moved the value at 300 K by under 2%. Twice the atoms moved Al₂O₃'s by 2%, and SiO₂'s by −1 ± 8%. VASP's force constants, with our own sum, agreed within 3% in two cells.", "at_300_k_w_per_m_k": 0.798, "its_standard_error_over_the_cells": 0.01, "by_cell_at_300_k_w_per_m_k": {"1": 0.816, "2": 0.848, "3": 0.759, "4": 0.771, "5": 0.803, "6": 0.789}, "thermal_diffusivity_at_300_k_mm2_per_s": 0.321, "by_temperature_w_per_m_k": {"100 K": 0.379, "150 K": 0.526, "200 K": 0.643, "250 K": 0.732, "300 K": 0.798, "400 K": 0.882, "500 K": 0.929, "600 K": 0.958}}, "minimum_thermal_conductivity": {"method": "Cahill and Pohl's formula, for comparison, with the speeds of sound from Voigt's averages of VASP's r²SCAN+rVV10 elastic constants. For those a learned potential proposed how the ions follow a strain.", "known_error": "For about 75 oxides and nitrides, the value at 300 K was a median 1.0 times the measured one, and 0.7 to 1.6 for eight in ten. Such cells' Young's moduli average about a fifth under the measured ones, so the speeds are probably a tenth low.", "longitudinal_and_transverse_speeds_km_per_s": [5.17, 2.67], "at_300_k_w_per_m_k": 0.98, "at_high_temperature_w_per_m_k": 1.1}, "thermodynamics": {"method": "Our harmonic sums over the same r²SCAN+rVV10 modes of our DFT code, at constant volume.", "known_error": "They weren't checked against measurements. They leave out anharmonicity, expansion, the glass transition and the configurational entropy.", "heat_capacity_j_per_g_k": {"100 K": 0.117, "150 K": 0.174, "200 K": 0.221, "250 K": 0.257, "300 K": 0.284, "400 K": 0.32, "500 K": 0.341, "600 K": 0.354}, "vibrational_entropy_at_300_k_j_per_k_and_mole_of_atoms": 19.2, "zero_point_energy_mev_per_atom": 72.3}, "vibrations": {"method": "Our sums over the same harmonic r²SCAN+rVV10 modes and Allen–Feldman diffusivities of our DFT code, with the cells pooled. A participation ratio is 1 where all atoms share a mode's energy equally.", "known_error": "They weren't checked against measurements. In four cells of various glasses, VASP's wavenumbers agreed within about 5 cm⁻¹ (root mean square). So small a cell describes the lowest band poorly, and overstates a localised mode's participation ratio.", "columns": ["per cent of the modes", "their mean diffusivity in mm²/s", "per cent of the conductivity at 300 K", "their mean participation ratio at Γ", "per cent of the infrared intensity at Γ, by the Born charges of every cell"], "by_wavenumber_per_cm": {"0 to 100": [9.4, 0.514, 20.2, 0.21, 0.8], "100 to 200": [18.6, 0.343, 25.9, 0.26, 4.2], "200 to 300": [13.4, 0.243, 12.3, 0.32, 14.5], "300 to 400": [12.6, 0.288, 12.3, 0.32, 23.6], "400 to 500": [13.4, 0.309, 12.1, 0.32, 22.1], "500 to 600": [12.3, 0.287, 8.7, 0.3, 15.3], "600 to 700": [8.5, 0.303, 5.2, 0.27, 8.4], "700 to 800": [7.0, 0.239, 2.7, 0.2, 5.1], "800 to 900": [3.3, 0.133, 0.6, 0.09, 3.4], "900 to 1000": [1.2, 0.063, 0.1, 0.04, 2.1], "1000 to 1100": [0.3, 0.017, 0.0, 0.02, 0.6]}}, "dielectric_response": {"method": "Perturbation theory in r²SCAN+rVV10 by our DFT code, on a shifted 2×2×2 mesh, with the ions' part from the harmonic modes at Γ. One soft mode can dominate that part in a cell, so these are medians over every cell.", "known_error": "These weren't themselves checked against measurements. In 356 oxide cells both constants were a median 2% above those of a method in VASP, whose static constant erred by about 25% against measured oxides. That one was 1.6 to 1.8 times too high for five of nine films with much La or Zr, and only 0.4 to 0.6 of the four highest measured constants, those of Nb₂O₅, SrTa₂O₆, LaLuO₃ and a bismuth borate.", "electronic_dielectric_constant": 5.14, "static_dielectric_constant": 21.0, "mean_born_charges_e": {"Al": 3.09, "Hf": 4.86, "N": -3.12, "O": -2.57, "Si": 3.62, "Zr": 4.94}}, "notes_on_the_results": {"remarks": ["1 of the 6 melts showed Bragg peaks at first, and ended amorphous only when cooled again, faster."]}, "run_times": ["r²SCAN+rVV10 relaxation, perturbation theory with a field and Allen–Feldman sums in our DFT code, 6 runs (98 to 101 atoms): 668 to 979 s each on 16 vCPUs (AMD EPYC, Intel Xeon)."]}